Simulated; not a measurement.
{"formula": "Ag6W3O8(TeO3)4", "space_group": "C2/c", "property": "Bader charges", "method": {"name": "r²SCAN, with Bader's analysis of the density", "program": "our DFT code", "known_error": "In our tests on over 100 crystals, our DFT code's and VASP's mean charges of an element differed by 0.01 e in the median, and by about 0.3 e at most, in perchlorates, where our DFT code's match a calculation with all the electrons."}, "notes": ["Sites are numbered by element in the order of the structure's list, and are given only where an element's atoms differ by 0.05 e or more.", "A Bader charge is not an oxidation state: in a salt it's usually smaller, and in an alloy it also counts how the atoms share the space.", "Our own script averages the atoms' charges, and gives any maximum of the density on a bond between two like atoms of a non-metal or metalloid to those atoms.", "The values leave out spin–orbit coupling.", "The remaining notes are on the crystal's structure and ground state.", "r²SCAN puts Cu's and Ag's filled d levels too high, so such a compound's gap is typically 0.8 to 1.5 eV too narrow, and can close.", "With spin–orbit coupling a gap in r²SCAN is usually too narrow, so it needn't be nearer the real one than the gap without."], "caution": "The crystal's structure or ground state is in some doubt; see the notes after the results.", "values": {"mean_charges_e": {"Ag": 0.73, "W": 3.03, "Te": 2.4, "O": -1.15}, "charges_of_unlike_sites_e": {"Ag1": 0.71, "Ag2": 0.76, "Ag3": 0.71, "O1": -1.21, "O2": -1.03, "O3": -1.21, "O4": -1.16, "O5": -1.08, "O6": -1.08, "O7": -1.07, "O8": -1.23, "O9": -1.21, "O10": -1.25}, "mean_basin_volumes_Å3": {"Ag": 19.5, "W": 9.3, "Te": 16.7, "O": 13.3}}, "structure": {"cell": {"a": 29.822, "b": 6.733, "c": 9.532, "beta": 91.77}, "sites": [["Ag", "8f", 0.0289, 0.1014, 0.4054], ["Ag", "8f", 0.1062, 0.15, 0.7025], ["Ag", "8f", 0.1846, 0.1819, 0.9814], ["W", "4e", 0, 0.5645, 0.25], ["W", "8f", 0.1648, 0.3074, 0.344], ["Te", "8f", 0.08, 0.3584, 0.037], ["Te", "8f", 0.2293, 0.3687, 0.6455], ["O", "8f", 0.0296, 0.3053, 0.1482], ["O", "8f", 0.0329, 0.2726, 0.6518], ["O", "8f", 0.0463, 0.4968, 0.8893], ["O", "8f", 0.0828, 0.1156, 0.9465], ["O", "8f", 0.1248, 0.1861, 0.2304], ["O", "8f", 0.1473, 0.4392, 0.8369], ["O", "8f", 0.1499, 0.2374, 0.5163], ["O", "8f", 0.2075, 0.367, 0.1743], ["O", "8f", 0.2091, 0.0567, 0.336], ["O", "8f", 0.2278, 0.4119, 0.4474]], "relaxed_in": "r²SCAN", "starting_structure": "a measured one from the Crystallography Open Database"}, "ground_state": {"method": "r²SCAN", "program": "our DFT code", "energy_above_hull_meV_per_atom": 10, "magnetic_order": "none"}, "notes_on_the_results": {"notes": ["The remaining notes are on the crystal's structure and ground state.", "The ground state's band edges weren't searched for again with spin–orbit coupling, so its gap with that may be too wide."]}, "run_times": {"this_property": ["Our DFT code, r²SCAN single point with Bader charges (66 atoms, 48 k-points): 68 s on 16 vCPUs (AMD EPYC)."]}}